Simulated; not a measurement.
{"formula": "Ca2SnO4", "space_group": "Pbam", "property": "vacancy", "of": {"defect": "Ca vacancy", "charge": 0}, "method": {"name": "r²SCAN supercell, relaxed in a fixed cell", "program": "dft", "known_error": "In 25 pure metals the vacancy's energy was 0.3 eV from the measured one on average and up to 1.1 eV off, and five vacancies other than O's in compounds with a gap were 0.2 to 1.1 eV too low; no alloy or metallic compound was checked, and of magnetic compounds only two oxides, whose O vacancies were 0.3 and 0.9 eV too high."}, "notes": ["It is in a supercell of 84 atoms that repeats every 11.3 Å.", "In the compound the chemical potential of Ca is at most its element's, and wherever it is lower, the vacancy costs less by as much.", "Only the neutral defect was calculated, though in a crystal with a gap a charged one may cost less.", "The values leave out spin–orbit coupling.", "The remaining notes are on the crystal's structure and ground state.", "The gap in r²SCAN is typically 20 to 30% too narrow, by our tests."], "caution": "Some of these results are doubtful; see the notes after them.", "structure": {"cell": {"a": 5.743, "b": 9.717, "c": 3.266}, "sites": [["Ca", "4g", 0.0702, 0.3184, 0], ["Sn", "2b", 0, 0, 0.5], ["O", "4g", 0.2274, 0.0483, 0], ["O", "4h", 0.1357, 0.8073, 0.5]], "relaxed_in": "r²SCAN", "starting_structure": "a measured one from the Crystallography Open Database"}, "values": {"formation_energy_with_its_atom_put_in_its_element_eV": 9.95, "the_same_with_no_atom_moved_eV": 10.72, "element_as": "fcc Ca (space group Fm-3m)", "change_of_net_moment_muB": 2.0}, "ground_state": {"method": "r²SCAN", "program": "dft", "energy_above_hull_meV_per_atom": 0, "magnetic_order": "none"}, "notes_on_the_results": {"notes": ["Relaxing moves the nearest atoms: 7 O by 0.06 to 0.20 Å outwards.", "The crystal's gap in r²SCAN is 3.52 eV, and the vacancy leaves 2.0 empty states about 0.2 eV above the valence band.", "Many real oxides, nitrides and halides trap a hole on one or two anions beside a cation's vacancy, and a functional without exact exchange tends to spread it. So such a vacancy's empty levels may lie much deeper in the gap, and nothing here shows that it is a shallow acceptor.", "A learned potential (PET-OMat) gave DFT its first guess, and found no other low minimum by pushing the atoms around this vacancy. Four further starting structures for DFT had a new bond between two of the vacancy's anions. Those gave no clearly lower form. Also relaxed: the same site from a starting structure with bonded anions, 0.35 eV higher (its largest move is O's 1.04 Å and its shortest new contact is O–O at 1.51 Å); the same site from a starting structure with bonded anions, 0.39 eV higher (its largest move is O's 1.09 Å and its shortest new contact is O–O at 1.54 Å); the same site from a starting structure with bonded anions, 0.79 eV higher (its largest move is O's 0.96 Å and its shortest new contact is O–O at 1.54 Å)."]}, "run_times": {"this_property": ["The learned potential PET-OMat, relaxations of a supercell with a vacancy (83 atoms, 1 defect position): 61 s on 16 vCPUs (AMD EPYC).", "r²SCAN relaxation in a fixed cell, 7 runs (9 k-points): from 41 s (84 atoms, 5 steps) to 1.9 min (83 atoms, spin-polarised, 8 steps) on 16 vCPUs (AMD EPYC), summing to 8.3 min.", "r²SCAN single point, 14 runs (83 atoms, spin-polarised): from 56 s (9 k-points) to 94 s (16 k-points) on 16 vCPUs (AMD EPYC), summing to 16 min.", "r²SCAN single point, 2 runs (14 atoms): 13 s (54 k-points) and 15 s (96 k-points) on 4 vCPUs (AMD EPYC).", "Together these used 6.8 vCPU-hours.", "Its runs, timed or not, include those on the perfect crystal, but not any shared ones behind its element's energy."]}}